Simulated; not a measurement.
{"formula": "InP", "space_group": "F-43m", "property": "Raman spectrum", "method": {"name": "harmonic modes at Γ, from force constants by displacements in r²SCAN+rVV10, and Born charges and Raman tensors by perturbation theory in r²SCAN, with Placzek's formula for a powder's areas at 532 nm and 300 K, off resonance", "program": "The DFT code, with our own scripts for the modes, their symmetries and their areas", "known_error": "In our tests on 40 insulators, half of 110 measured Raman lines were met within 1.4%, and nine in ten within 7%; the line of largest area was the one that is measured strongest in 8 of 10 crystals (whose spectra we took from memory), and no efficiency was set against a measured one."}, "notes": ["Stability away from Γ wasn't calculated."], "caution": "Some of these results are doubtful; see the notes after them.", "values": {"lines_allowed_by_symmetry": 1, "strongest_line_cm-1": 300, "strongest_line_percent_of_area": 100, "strongest_line_efficiency_1e-9_per_cm_per_sr": 900, "total_efficiency_1e-9_per_cm_per_sr": 900, "lines": [{"frequency_cm-1": 300, "symmetry": "T2", "area_percent_of_strongest": 100, "kinetic_energy_and_motion": "P 79%, In 21%"}], "optical_modes_by_where_symmetry_allows_them": {"Raman and infrared": "T2"}, "mean_electronic_permittivity": 9.62}, "measured": ["The measured highest Raman-active phonon that isn't an LO mode is 304 cm⁻¹, at room temperature, by Raman scattering, on a single crystal (Park and Chung, Nanoscale Research Letters, 2019).", "A measured frequency includes anharmonicity, which a harmonic one leaves out, and a mode that the measurement doesn't see can lie higher.", "Measured: electronic permittivity 9.55 (zincblende).", "Measured: electronic permittivity 9.6 (300 K).", "Measured: electronic permittivity 9.52 (300 K)."], "structure": {"cell": {"a": 5.886}, "sites": [["In", "4a", 0, 0, 0], ["P", "4c", 0.25, 0.25, 0.25]], "relaxed_in": "r²SCAN+rVV10", "starting_structure": "a measured one from the Crystallography Open Database"}, "ground_state": {"method": "r²SCAN+rVV10", "program": "dft", "energy_above_hull_meV_per_atom": 0, "magnetic_order": "none"}, "notes_on_the_results": {"notes": ["This crystal's measured lines, matched by symmetry and order, are from Park and Chung (PMC6883012; at 300 K).", "With a least direct gap of only 1.06 eV in r²SCAN+rVV10, the Raman strengths are rough, and in our test a gap of 1.2 eV gave ZnO the wrong strongest line. They grow fast as a gap narrows, so any error in the gap shows in them, and a laser of 2.33 eV that is near the real gap, or above it, gives other strengths, by resonance.", "Polar modes are given at their transverse frequencies, with only the Raman area that is scattered near those. Their longitudinal and oblique waves scatter at other frequencies, up to 342 cm⁻¹, and are left out of the lines, the total and the shares.", "The remaining notes are on the crystal's structure and ground state.", "At its size, the gap in r²SCAN+rVV10 is typically 20 to 40% too narrow, by our tests, and can be under half the real one."]}, "run_times": {"this_property": ["r²SCAN+rVV10 finite-difference Γ-point phonons with their ground state (2 atoms, 432 k-points): 15 s on 4 vCPUs (Intel Xeon).", "r²SCAN DFPT permittivity and Born charges with their ground state (2 atoms, 432 k-points, 1,536-point k-mesh for the field's response in a reduced basis): 64 s on 4 vCPUs (Intel Xeon).", "r²SCAN DFPT Raman tensors and χ⁽²⁾ with their ground state (2 atoms, 6×6×6 k-mesh, 8×8×8 k-mesh for the field's response in a reduced basis): 44 s on 16 vCPUs (Intel Xeon).", "Together these used 17 vCPU-minutes."]}}